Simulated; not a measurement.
{"formula": "Ca3Zn3Te2O12", "space_group": "Ia-3d", "property": "point defect", "of": {"defect": "O vacancy"}, "method": {"name": "HSE06 supercell at one k-point, with the atoms held where r²SCAN left them after a search in PBEsol, and corrected for its size", "program": "VASP 6.6.1, with our DFT code for the band gap and the permittivities, and pydefect 0.10.1 for the correction", "known_error": "Seven anion vacancies' levels were 0.5 eV from measured ones on average."}, "notes": ["Charges from +2 to 0 were calculated, in a supercell of 80 atoms whose images lie 10.9 Å apart. There, at one mean-value k-point, away from Γ, VASP relaxed seven defect structures with PBEsol, and then, with r²SCAN, the best at each charge that the defect held. A relaxation stops, often at its first step in the second functional, once it is predicted to gain under 4 meV more in the first or 8 meV in the second, and that gain is counted. One that runs out of steps may have up to 50 meV left. The size correction (after Kumagai and Oba) uses a static permittivity of 10.1.", "VASP then ran HSE06 on three of the defect's structures and on the perfect cell, with the atoms held. Those are the states that were stable in r²SCAN or might become so, and the hybrid hasn't tested any other charge. The valence-band top is the perfect cell's highest level, moved by r²SCAN's step from its k-point to the true top, and the gap of 4.2 eV is HSE06's by our DFT code. These values leave out spin–orbit coupling, which hardly changes the ground state's gap.", "The remaining notes are on the crystal's structure and ground state.", "The gap in r²SCAN is typically 20 to 30% too narrow, by our tests."], "caution": "Some of these results are doubtful; see the notes after them.", "values": {"host_band_gap_eV": 4.23, "stable_charges": [2, 1, 0], "further_charges_may_be_stable": true, "transition_levels": [{"charges": "+2/+1", "above_valence_band_eV": 2.08, "below_conduction_band_eV": 2.15}, {"charges": "+1/0", "above_valence_band_eV": 2.22, "below_conduction_band_eV": 2.01}]}, "structure": {"cell": {"a": 12.575}, "sites": [["Ca", "24c", 0.125, 0, 0.25], ["Zn", "24d", 0.375, 0, 0.25], ["Te", "16a", 0, 0, 0], ["O", "96h", 0.0268, 0.0499, 0.6429]], "relaxed_in": "r²SCAN", "starting_structure": "a measured one from the Crystallography Open Database"}, "ground_state": {"method": "r²SCAN", "program": "our DFT code", "energy_above_hull_meV_per_atom": 0, "magnetic_order": "none"}, "notes_on_the_results": {"notes": ["As the Fermi level rises through the gap, the defect's charge goes from +2 to +1, then 0. (+2/+1) lies 2.08 eV above the valence-band top and 2.15 eV below the conduction-band bottom. (+1/0) lies 2.22 eV above the valence-band top and 2.01 eV below the conduction-band bottom. No negative state was found to be stable in the gap.", "Counting from the valence-band top, the study from r²SCAN's energies, in the same gap, has (+2/+1) at 2.03 eV; (+1/0) at 2.25 eV.", "At a charge of +2, its nearest Zn (at first 1.93 Å away) moves about 0.5 Å outwards, and its nearest Te (at first 1.93 Å away) moves about 0.25 Å outwards. At a charge of +1, with one unpaired electron and 89% of the atoms' spin on one Te and four O, its nearest Zn (at first 1.93 Å away) moves about 0.4 Å outwards, and its nearest Te (at first 1.93 Å away) moves about 0.05 Å outwards. At a charge of 0, its nearest Zn (at first 1.93 Å away) moves by under 0.05 Å on average, and its nearest Te (at first 1.93 Å away) moves about 0.2 Å inwards.", "No run was made at a negative charge, since the search stops where PBEsol shows no level of the defect's own for more electrons, so such a state isn't ruled out.", "The charge +1 is stable by only 0.07 eV, which is within this method's error, so it may not be stable at all. HSE06 often makes so wide a gap too narrow, by a few tenths of an eV or, in the widest, by over 2 eV, so levels may lie further from one edge or both than is given, and one just inside the true gap may be missed."]}, "run_times": {"this_property": ["Our DFT code, r²SCAN single point (80 atoms, 3×3×3 k-mesh): 11 s on 16 vCPUs (AMD EPYC).", "Our DFT code, HSE06 single point (80 atoms, 2×2×2 k-mesh): 2.8 min on 32 vCPUs (AMD EPYC).", "Our DFT code, r²SCAN single point with band energies (80 atoms, 3×3×3 k-mesh, bands at 4 k-points): 17 s on 16 vCPUs (AMD EPYC).", "Our DFT code, r²SCAN DFPT Γ-point phonons, permittivity and Born charges with their ground state (80 atoms, 3×3×3 k-mesh, further k-points of its own for the field's response): 24 min on 16 vCPUs (Intel Xeon).", "pydefect, finite-size charge corrections, 8 runs: 2 to 3 s each on 4 vCPUs, summing to 21 s.", "Its runs, timed or not, include those on the perfect crystal, and the semilocal search for the defect's structures."]}}